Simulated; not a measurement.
{"formula": "Na3Ca2AuO6", "space_group": "C2/m", "property": "refractive index and optical absorption", "method": {"name": "r²SCAN by independent particles, moved to HSE06's gap, without excitons, local fields, phonons or spin–orbit coupling", "program": "dft", "known_error": "In our tests on 54 crystals with direct gaps over 1.2 eV, it missed the refractive index measured below the gap by 3% on average, while Abbe numbers were about a quarter too high, and absorption near the edge was often only half the measured."}, "notes": ["If p, d or f levels of Au form a band edge, spin–orbit coupling mixes them, which can brighten a weak or forbidden transition, though not one that parity forbids.", "If this gap lies between the filled and the empty d levels of Au, excitations within that shell can absorb light far below it.", "The onsets share the error of HSE06's gap. In our one test on a compound with trivalent Cu, Ag or Au, the mixed-valent AgO, HSE06's gap was a few tenths of an eV narrower than the measured one, though it often overstates other metals' gaps between d levels.", "Coordinates of k are in the reciprocal axes of the conventional cell.", "The remaining notes are on the crystal's structure and ground state.", "In our tests on compounds of Rh, Ir, Pd, Pt or Au with oxygen or a halogen, the gap in r²SCAN was typically 30 to 50% narrower than HSE06's, which may itself be too wide."], "values": {"refractive_index_at_long_wavelengths": 2.06, "electronic_permittivity": 4.24, "refractive_index_at_589_nm": 2.16, "refractive_index_at_589_nm_by_polarisation": {"nearly perpendicular to the ab plane": 2.1, "at 9° from a": 2.19, "along b": 2.2}, "birefringence_at_long_wavelengths": 0.078, "birefringence_at_589_nm": 0.098, "abbe_number": 13, "onset_of_direct_absorption_at_1_per_μm_eV": 3.55, "onset_above_band_gap_eV": 0.26, "onset_of_direct_absorption_at_10_per_μm_eV": 3.77, "direct_absorption_at_589_nm_per_μm": 0, "efficiency_of_an_ideal_solar_cell_0.5_μm_thick_by_direct_absorption_percent": 1.1}, "structure": {"cell": {"a": 5.703, "b": 9.881, "c": 5.781, "beta": 109.22}, "sites": [["Na", "2a", 0, 0, 0], ["Na", "4g", 0, 0.3431, 0], ["Ca", "4h", 0, 0.1673, 0.5], ["Au", "2d", 0, 0.5, 0.5], ["O", "4i", 0.2731, 0, 0.7104], ["O", "8j", 0.2195, 0.3525, 0.718]], "relaxed_in": "r²SCAN", "starting_structure": "a calculated one from the Alexandria database"}, "ground_state": {"method": "r²SCAN", "program": "dft", "energy_above_hull_meV_per_atom": 0, "magnetic_order": "none"}, "notes_on_the_results": {"notes": ["Every transition is moved up by 1.25 eV, which makes the least direct gap 3.33 eV, as in HSE06. The band gap in HSE06 is 3.28 eV, and without phonons nothing is absorbed between the two.", "The transition across r²SCAN's least direct gap, at the zone-boundary point k = (0, 1, 0.5), is forbidden or nearly so: its Kane energy 2|p|²/m is under 0.01 eV. The first transition at that point whose mean Kane energy is 1 eV or more lies 1.33 eV higher.", "The polarisations' onsets lie close together: their spread, from where one reaches 1 per μm to where all do, is 0.04 eV.", "Up to 10 eV, the mean ε₂, smoothed by 0.1 eV, has peaks of 7.9 at 4.7 eV and 11 at 6.2 eV.", "In hindsight, the test on AgO probably shows no error of HSE06's."]}, "run_times": {"this_property": ["HSE06 single point with band energies (12 atoms, 4×4×4 k-mesh, bands at 2 k-points): 18 s on 16 vCPUs (Intel Xeon).", "r²SCAN single point with independent-particle optics (12 atoms, 5×5×5 k-mesh, 96 bands, k·p interpolation between the k-points): 57 s on 4 vCPUs (Intel Xeon).", "r²SCAN single point with independent-particle optics (12 atoms, 5×5×5 k-mesh, 1 k-point for the optics, 28 empty bands): 21 s on 4 vCPUs (Intel Xeon).", "Together these used 10 vCPU-minutes."]}}